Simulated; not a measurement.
{"series": "Ru(CH2CHCHCH)(PhEt)* → Ru(PhEt)* + CH2CHCHCH* (PhEt is ethylbenzene, C8H10), on the clean faces of conductors", "what_changes": "the face", "about": "These values are gathered from the members' own records, and the series may have further members that aren't given here. A pair of members is compared in the methods that have both. The methods disagree on it if two put it in opposite orders, each by more than any stated margin, and it's otherwise too close to tell if one is within that margin. Signs are counted likewise. A percentage is null where the mean size is within the margin. Agreement between methods doesn't show that they're right.", "quantities": [{"quantity": "the reaction's energy, in eV", "methods_and_checks": ["Plane-wave PAW DFT. rev-vdW-DF2 made the structures and vibrations, from starts that learned potentials proposed, and r²SCAN+rVV10, optB88-vdW and RPBE are single points on those structures. optB88-vdW is close kin to rev-vdW-DF2, so their agreement shows little, and RPBE has no dispersion, so it binds large fragments too weakly. A star marks what is adsorbed. Each fragment is alone in its cell on a clean face, where a film that grows is crowded and rough. Energies are electronic, with no zero-point energy unless they say so. Against 9 binding energies of H, O and small molecules on Ru, Rh and Ir, derived from measurements, the mean absolute error was 0.33 eV (29% of the mean size) in rev-vdW-DF2, 0.49 (43%) in r²SCAN+rVV10, 0.33 (29%) in optB88-vdW and 0.29 (25%) in RPBE. In rev-vdW-DF2, all of them were too strong. RPBE's error is mostly that of NH₃ and two alkanes, which it binds too weakly or not at all. In rev-vdW-DF2, 7 differences between them of over 0.2 eV (0.61 on average) were 25% off, and 100% had the right sign. So rev-vdW-DF2 missed our pass mark (0.2 eV and 25%, with differences under 50% off and 85% right in sign). Trends between faces are barely tested. No measured case had a halogen, a precursor or a large ligand, or was on Mo or a compound. In all 26 whole reactions that were checked against tabulated enthalpies (of metal halides, carbonyls and RuO₄), all four methods put the way from the gaseous precursor to the film too far uphill, by a mean 1.6 to 1.9 eV a molecule (47% to 57% of the mean size). Their spread doesn't show this error, and how it's shared among the steps is unknown."], "members": [{"member": "Ru(0001)", "rev-vdW-DF2": -0.27, "r²SCAN+rVV10": -0.37, "optB88-vdW": -0.27, "RPBE": -0.44}, {"member": "Ru(10-11)", "rev-vdW-DF2": -0.39, "r²SCAN+rVV10": -0.4, "optB88-vdW": -0.45, "RPBE": -0.88}, {"member": "Ru(10-15)", "note": "Ru(CH2CHCHCH)(PhEt)* has a ring that lies on the slab, and holds its Ru by only one carbon, so it's well on the way to splitting. Ru(PhEt)* has a ring that lies on the slab, and holds its Ru by only one carbon, so it's well on the way to splitting.", "rev-vdW-DF2": -0.05, "r²SCAN+rVV10": -0.11, "optB88-vdW": 0.04, "RPBE": -0.03}], "agreement": {"margin": 0.05, "all methods but RPBE": {"on_each_member's_sign": {"agree": 2, "disagree": 0, "too_close_to_tell": 1}, "on_each_pair's_order": {"agree": 2, "disagree": 0, "too_close_to_tell": 1}}, "all methods": {"on_each_member's_sign": {"agree": 2, "disagree": 0, "too_close_to_tell": 1}, "on_each_pair's_order": {"agree": 2, "disagree": 0, "too_close_to_tell": 1}}, "r²SCAN+rVV10 against rev-vdW-DF2": {"on_each_member's_sign": {"agree": 2, "disagree": 0, "too_close_to_tell": 1}, "on_each_pair's_order": {"agree": 2, "disagree": 0, "too_close_to_tell": 1}, "mean_difference": -0.0567, "mean_absolute_difference_as_percent_of_the_mean_size": 23.9, "mean_absolute_difference_in_changes_between_members_as_percent_of_their_mean_size": 26.5}, "optB88-vdW against rev-vdW-DF2": {"on_each_member's_sign": {"agree": 2, "disagree": 0, "too_close_to_tell": 1}, "on_each_pair's_order": {"agree": 3, "disagree": 0}, "mean_difference": 0.01, "mean_absolute_difference_as_percent_of_the_mean_size": 21.1, "mean_absolute_difference_in_changes_between_members_as_percent_of_their_mean_size": 44.1}, "RPBE against rev-vdW-DF2": {"on_each_member's_sign": {"agree": 2, "disagree": 0, "too_close_to_tell": 1}, "on_each_pair's_order": {"agree": 3, "disagree": 0}, "mean_difference": -0.213, "mean_absolute_difference_as_percent_of_the_mean_size": 95.8, "mean_absolute_difference_in_changes_between_members_as_percent_of_their_mean_size": 150.0}}}, {"quantity": "the barrier, as the rise from the reactants to the highest of them, the top and the products, in eV", "methods_and_checks": ["Plane-wave PAW DFT. rev-vdW-DF2 made the structures and vibrations, from starts that learned potentials proposed, and r²SCAN+rVV10, optB88-vdW and RPBE are single points on those structures. optB88-vdW is close kin to rev-vdW-DF2, so their agreement shows little, and RPBE has no dispersion, so it binds large fragments too weakly. A star marks what is adsorbed. Each fragment is alone in its cell on a clean face, where a film that grows is crowded and rough. Energies are electronic, with no zero-point energy unless they say so. Against 15 barriers of small molecules on Ru, Rh, Ir and NiAl, derived from measurements (three are those of functionals that match molecular beams, one of them RPBE), the mean absolute error was 0.41 eV (46% of the mean size) in rev-vdW-DF2, 0.50 (55%) in r²SCAN+rVV10, 0.35 (39%) in optB88-vdW and 0.16 (18%) in RPBE. On average rev-vdW-DF2 put the 7 from the gas 0.56 eV (77%) too low, the 5 splittings on the surface 0.29 eV (31%) too low and the 3 recombinations 0.28 eV (22%) too high. In rev-vdW-DF2, 29 differences between them of over 0.2 eV (0.87 on average) were 58% off, and 86% had the right sign. So rev-vdW-DF2 missed our pass mark (0.2 eV and 25%, with differences under 50% off and 85% right in sign). RPBE met it. Trends between faces are barely tested. No measured case had a halogen, a precursor or a large ligand, or was on Mo or a silicide. In all 26 whole reactions that were checked against tabulated enthalpies (of metal halides, carbonyls and RuO₄), all four methods put the way from the gaseous precursor to the film too far uphill, by a mean 1.6 to 1.9 eV a molecule (47% to 57% of the mean size). Their spread doesn't show this error, and how it's shared among the steps is unknown."], "members": [{"member": "Ru(0001)", "rev-vdW-DF2": 0.17, "r²SCAN+rVV10": 0.15, "optB88-vdW": 0.16, "RPBE": 0.12}, {"member": "Ru(10-11)", "note": "On a rigid slab the saddle has no imaginary mode, so its lowest one is left out of the rates. ", "rev-vdW-DF2": 0.29, "r²SCAN+rVV10": 0.28, "optB88-vdW": 0.36, "RPBE": 0.37}, {"member": "Ru(10-15)", "note": "Ru(CH2CHCHCH)(PhEt)* has a ring that lies on the slab, and holds its Ru by only one carbon, so it's well on the way to splitting. Ru(PhEt)* has a ring that lies on the slab, and holds its Ru by only one carbon, so it's well on the way to splitting.", "rev-vdW-DF2": 0.42, "r²SCAN+rVV10": 0.5, "optB88-vdW": 0.42, "RPBE": 0.37}], "agreement": {"margin": 0.05, "all methods but RPBE": {"on_each_member's_sign": {"agree": 3, "disagree": 0}, "on_each_pair's_order": {"agree": 3, "disagree": 0}}, "all methods": {"on_each_member's_sign": {"agree": 3, "disagree": 0}, "on_each_pair's_order": {"agree": 2, "disagree": 0, "too_close_to_tell": 1}}, "r²SCAN+rVV10 against rev-vdW-DF2": {"on_each_member's_sign": {"agree": 3, "disagree": 0}, "on_each_pair's_order": {"agree": 3, "disagree": 0}, "mean_difference": 0.0167, "mean_absolute_difference_as_percent_of_the_mean_size": 12.5, "mean_absolute_difference_in_changes_between_members_as_percent_of_their_mean_size": 40.0}, "optB88-vdW against rev-vdW-DF2": {"on_each_member's_sign": {"agree": 3, "disagree": 0}, "on_each_pair's_order": {"agree": 3, "disagree": 0}, "mean_difference": 0.02, "mean_absolute_difference_as_percent_of_the_mean_size": 9.1, "mean_absolute_difference_in_changes_between_members_as_percent_of_their_mean_size": 32.0}, "RPBE against rev-vdW-DF2": {"on_each_member's_sign": {"agree": 3, "disagree": 0}, "on_each_pair's_order": {"agree": 2, "disagree": 0, "too_close_to_tell": 1}, "mean_difference": -0.00667, "mean_absolute_difference_as_percent_of_the_mean_size": 20.5, "mean_absolute_difference_in_changes_between_members_as_percent_of_their_mean_size": 52.0}}}]}